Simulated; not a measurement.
{"formula": "Cs4PbO4", "space_group": "P2_1/c", "property": "relaxed structure and formation energy", "method": {"name": "r²SCAN+rVV10", "program": "our DFT code"}, "notes": ["A learned potential took the relaxation's first steps, and DFT finished it. No distortion of lower symmetry was looked for, except any that an order of spins or orbitals brings, so the crystal may be unstable against one.", "The values with spin–orbit coupling rest on a further run, with no atom moved. All the others leave it out. In our tests on six compounds, our DFT code and VASP differed by 0.01 eV per atom on average in the coupling's effect on the formation energy.", "The hull is built from a list of measured and predicted phases of these elements, in the same method. Most of those were relaxed by a learned potential and then loosely by DFT, which in a few left the potential's cell as it was.", "Without spin–orbit coupling, which lowers free atoms of Tl, Pb, Bi and Po, the cohesive energy is too high.", "A label such as Cs1 counts that element's sites, in the structure's order.", "The formation energy is relative to bcc Cs, fcc Pb and O₂ molecules.", "The gap in r²SCAN+rVV10 is typically 20 to 30% too narrow, by our tests."], "values": {"formation_energy_eV_per_atom": -1.426, "energy_above_hull_meV_per_atom": 0, "cohesive_energy_eV_per_atom": 3.38, "band_gap_eV": 2.41, "gap_is_direct": true, "least_direct_gap_eV": 2.41, "density_g_per_cm3": 5.72, "volume_Å3_per_atom": 25.88, "magnetic_order": "none", "formation_energy_with_spin_orbit_eV_per_atom": -1.408, "band_gap_with_spin_orbit_eV": 2.42, "least_direct_gap_with_spin_orbit_eV": 2.42, "dimensions_of_bonding": 3, "is_polar": false, "nearest_neighbours_Å": {"Pb–O": 2.07, "Cs–O": 2.8}, "neighbours": {"Cs1": "7 O at 2.94 to 3.82 Å and 3 Pb (1 at 3.79, 1 at 3.81 and 1 at 3.84 Å) [1 more O at 4.36 Å]", "Cs2": "5 O at 2.81 to 3.38 Å [distorted CsO₅ square pyramid]", "Cs3": "5 O (4 at 2.80 to 2.99 and 1 at 3.77 Å) and 2 Cs at 3.76 and 3.77 Å", "Cs4": "5 O (1 at 3.05, 3 at 3.09 and 1 at 3.12 Å)", "Pb": "4 O (1 at 2.07, 1 at 2.08 and 2 at 2.09 Å) [PbO₄ tetrahedron, angles 106 to 114°]", "O1": "1 Pb at 2.07 Å and 5 Cs at 2.81 to 3.40 Å", "O2": "1 Pb at 2.08 Å and 5 Cs (4 at 2.84 to 3.11 and 1 at 3.62 Å)", "O3": "1 Pb at 2.09 Å and 6 Cs (4 at 2.91 to 3.09 and 2 at 3.51 to 3.77 Å)", "O4": "1 Pb at 2.09 Å and 6 Cs (5 at 2.80 to 3.38 and 1 at 3.82 Å)"}, "shortest_distances_of_other_pairs_Å": {"Cs–Pb": 3.63}, "lowest_mixture_of_other_formulas": [{"formula": "Cs4PbO3", "space_group": "P-1", "share_of_atoms": 0.444, "formation_energy_eV_per_atom": -1.383, "structure_is_by_analogy": true}, {"formula": "Cs2PbO3", "space_group": "Cmcm", "share_of_atoms": 0.333, "formation_energy_eV_per_atom": -1.424, "structure_is_from": "the Materials Project"}, {"formula": "Cs2O2", "space_group": "Immm", "share_of_atoms": 0.222, "formation_energy_eV_per_atom": -1.225, "structure_is_from": "the Materials Project"}], "energy_above_that_mixture_meV_per_atom": -64}, "measured": ["Measured: volume 26.64 Å³/atom (diffraction)."], "structure": {"cell": {"a": 11.854, "b": 7.273, "c": 11.62, "beta": 111.54}, "sites": [["Cs", "4e", 0.0682, 0.0759, 0.2119], ["Cs", "4e", 0.1568, 0.6155, 0.0713], ["Cs", "4e", 0.3772, 0.6778, 0.8942], ["Cs", "4e", 0.4161, 0.1818, 0.7852], ["Pb", "4e", 0.2376, 0.1188, 0.9879], ["O", "4e", 0.0727, 0.2271, 0.9787], ["O", "4e", 0.2024, 0.5203, 0.3216], ["O", "4e", 0.3239, 0.5447, 0.6438], ["O", "4e", 0.3523, 0.1581, 0.5001]], "relaxed_in": "r²SCAN+rVV10", "before_relaxation": {"source": "a calculated one from the Materials Project", "space_group": "P2_1/c", "cell": {"a": 11.902, "b": 7.424, "c": 11.805, "beta": 111.17}, "sites": [["Cs", "4e", 0.0621, 0.0844, 0.2037], ["Cs", "4e", 0.1582, 0.6119, 0.0809], ["Cs", "4e", 0.3706, 0.6672, 0.8924], ["Cs", "4e", 0.4232, 0.1811, 0.7914], ["Pb", "4e", 0.2399, 0.1246, 0.9914], ["O", "4e", 0.0729, 0.236, 0.9725], ["O", "4e", 0.2119, 0.5144, 0.3292], ["O", "4e", 0.3114, 0.5369, 0.6472], ["O", "4e", 0.3626, 0.1644, 0.5121]]}}, "notes_on_the_results": {"notes": ["Only estimates put some other structures of this formula higher, so one may still be lower. They rest partly on a stored DFT result in our DFT code's r²SCAN, shifted by a fit to the scale of our DFT code's r²SCAN+rVV10, and partly on a structure that a learned potential relaxed, and DFT didn't. The nearest are in space groups P-1 and Cmcm, and are estimated to lie about 5 and 95 meV per atom higher.", "The relaxed crystal is itself among the listed phases, one from the Materials Project, and the Materials Project or the COD lists a sample in its space group.", "No moments survive from a start with parallel spins.", "The band gap is direct, at Γ."], "on_the_method": {"known_error": "On compounds with a large volume per atom in our tests, it missed measured formation enthalpies by 0.06 eV per atom and volumes by 1.7% on average. Its competing phases and elements may have used any of our builds. Put on one zero, their energies agreed within 0.13 meV per atom in nine of ten, but about one magnetic run in fifty ended in another state."}}, "run_times": {"relaxation_and_ground_state": ["The learned potential PET-MAD, first guess at the structure, which DFT may not use (36 atoms): 18 s on 4 vCPUs (AMD EPYC).", "Our DFT code, r²SCAN+rVV10 single point, 3 runs (36 atoms): from 8 s (9 k-points) to 29 s (48 k-points) on 16 vCPUs (AMD EPYC), summing to 53 s.", "Our DFT code, r²SCAN+rVV10 relaxation (36 atoms, 12 k-points, 6 steps): 20 s on 16 vCPUs (AMD EPYC).", "Our DFT code, r²SCAN+rVV10 single point with band energies, 2 runs (36 atoms, 12 k-points): 13 s (bands at 5 k-points) and 34 s (bands at 49 k-points) on 16 vCPUs (AMD EPYC).", "Our DFT code, r²SCAN+rVV10+SOC single point with band energies (36 atoms, 9 k-points, bands at 10 k-points): 35 s on 16 vCPUs (AMD EPYC).", "Together these used 43 vCPU-minutes."]}}